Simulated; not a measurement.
{"formula": "Na2Pd3O7", "space_group": "P-1", "property": "relaxed structure and formation energy", "method": {"name": "r²SCAN", "program": "dft", "known_error": "On oxides and halides in our tests, it missed measured formation enthalpies by 0.07 eV per atom and volumes by 1% on average. Its competing phases and elements may have used any of our builds. Put on one zero, their energies agreed within 0.13 meV per atom in nine of ten, but about one magnetic run in fifty ended in another state."}, "notes": ["A learned potential took the relaxation's first steps, and DFT finished it. No distortion of lower symmetry was looked for, except any that an order of spins or orbitals brings, so the crystal may be unstable against one.", "The hull is built from a list of measured and predicted phases of these elements, in the same method. Most of those were relaxed by a learned potential and then loosely by DFT, which in a few left the potential's cell as it was.", "In our tests the cohesive energies of 22 transition metals missed by 0.4 eV per atom on average, and a compound carries its elements' errors in proportion.", "A label such as Na1 counts that element's sites, in the structure's order.", "The formation energy is relative to bcc Na, fcc Pd (ferromagnetic in r²SCAN, unlike the real metal; the moments lower that metal by about 10 meV per Pd atom) and O₂ molecules.", "Our list of phases has no other structure of this formula, so none was compared.", "In our tests on compounds of Rh, Ir, Pd, Pt or Au with oxygen or a halogen, the gap in r²SCAN was typically 30 to 50% narrower than HSE06's, which may itself be too wide."], "values": {"formation_energy_eV_per_atom": -0.882, "energy_above_hull_meV_per_atom": 0, "cohesive_energy_eV_per_atom": 3.74, "band_gap_eV": 1.32, "gap_is_direct": false, "least_direct_gap_eV": 1.36, "density_g_per_cm3": 5.17, "volume_Å3_per_atom": 12.77, "magnetic_order": "none", "dimensions_of_bonding": 3, "is_polar": false, "nearest_neighbours_Å": {"Pd–O": 1.95, "Na–O": 2.2}, "neighbours": {"Na1": "6 O at 2.28 to 2.58 Å", "Na2": "4 O at 2.20 to 2.35 Å [NaO₄, with angles of 95 to 132°]", "Pd1, Pd2 and Pd3": "6 O at 1.95 to 2.07 Å [PdO₆ octahedron, angles 81 to 99°]", "O1 and O2": "2 Pd at 1.97 to 1.98 Å (99 to 100° apart) and 2 Na at 2.25 to 2.40 Å", "O3, O6 and O7": "3 Pd at 2.01 to 2.07 Å and 1 Na at 2.28 to 2.38 Å", "O4": "3 Pd (1 at 2.04, 1 at 2.05 and 1 at 2.07 Å) and 2 Na at 2.39 and 2.58 Å", "O5": "2 Pd at 1.95 and 1.96 Å (100° apart) and 1 Na at 2.20 Å"}, "shortest_distances_of_other_pairs_Å": {"Pd–Pd": 3.0, "Na–Pd": 3.18, "Na–Na": 3.2}, "lowest_mixture_of_other_formulas": [{"formula": "NaPd3O6", "space_group": "P2/m", "share_of_atoms": 0.667, "formation_energy_eV_per_atom": -0.752, "structure_is_from": "our own calculations"}, {"formula": "Na2PdO3", "space_group": "Fddd", "share_of_atoms": 0.3, "formation_energy_eV_per_atom": -1.252, "structure_is_by_analogy": true}, {"formula": "O2", "space_group": "C2/m", "share_of_atoms": 0.033, "formation_energy_eV_per_atom": -0.028, "structure_is_from": "the Materials Project"}], "energy_above_that_mixture_meV_per_atom": -4}, "structure": {"cell": {"a": 6.939, "b": 6.736, "c": 8.001, "alpha": 102.6, "beta": 111.61, "gamma": 107.96}, "sites": [["Na", "2i", 0.1607, 0.1643, 0.4401], ["Na", "2i", 0.2154, 0.3174, 0.028], ["Pd", "2i", 0.1435, 0.6411, 0.4243], ["Pd", "2i", 0.2822, 0.7851, 0.8565], ["Pd", "2i", 0.4276, 0.9268, 0.2829], ["O", "2i", 0.0491, 0.3476, 0.2253], ["O", "2i", 0.1115, 0.8073, 0.2482], ["O", "2i", 0.1872, 0.503, 0.6345], ["O", "2i", 0.2321, 0.9241, 0.6468], ["O", "2i", 0.368, 0.674, 0.0667], ["O", "2i", 0.3782, 0.0641, 0.0796], ["O", "2i", 0.4744, 0.7891, 0.4852]], "relaxed_in": "r²SCAN", "before_relaxation": {"source": "a guess, made by putting other elements into another crystal's structure, and relaxing or resizing it with learned potentials", "space_group": "P-1", "cell": {"a": 6.827, "b": 6.842, "c": 7.981, "alpha": 104.21, "beta": 109.99, "gamma": 108.06}, "sites": [["Na", "2i", 0.1594, 0.1672, 0.4341], ["Na", "2i", 0.2262, 0.3194, 0.0212], ["Pd", "2i", 0.1427, 0.6405, 0.4238], ["Pd", "2i", 0.2826, 0.7856, 0.857], ["Pd", "2i", 0.4277, 0.9257, 0.283], ["O", "2i", 0.0518, 0.3489, 0.2222], ["O", "2i", 0.1085, 0.8058, 0.2527], ["O", "2i", 0.1915, 0.5056, 0.6318], ["O", "2i", 0.23, 0.9225, 0.6508], ["O", "2i", 0.3736, 0.6763, 0.0626], ["O", "2i", 0.3751, 0.062, 0.0843], ["O", "2i", 0.4763, 0.7904, 0.4822]]}}, "notes_on_the_results": {"notes": ["Through its 6 O, Na1 shares edges with 1 Na and 6 Pd, and corners with 2 Na (Na–O–Na 105 to 108°) and 4 Pd. Through its 4 O, Na2 shares corners with 2 Na (Na–O–Na 105 to 108°) and 9 Pd. Through its 6 O, Pd1 shares edges with 3 Na and 5 Pd, and corners with 3 Na. Through its 6 O, Pd2 shares edges with 1 Na and 5 Pd, and corners with 6 Na. Through its 6 O, Pd3 shares edges with 2 Na and 5 Pd, and corners with 4 Na.", "No moments survive from a start with parallel spins.", "The band gap is indirect, from a point near k = (0.26, 0.2, −0.67) to a point near k = (0.19, −0.14, 0.3). The least direct gap lies at a point near k = (0.19, −0.52, 0.4). Here k is in the reciprocal axes of the conventional cell."]}, "run_times": {"relaxation_and_ground_state": ["The learned potential PET-MAD, first guess at the structure, which DFT may not use (24 atoms): 15 s on 4 vCPUs (Intel Xeon).", "r²SCAN single point, 2 runs (24 atoms): 14 s (36 k-points, spin-polarised) and 15 s (144 k-points) on 16 vCPUs (Intel Xeon).", "r²SCAN relaxation (24 atoms, 36 k-points, 6 steps): 19 s on 16 vCPUs (Intel Xeon).", "r²SCAN single point with band energies, 3 runs (24 atoms, 36 k-points): from 18 s (bands at 45 k-points) to 27 s (bands at 146 k-points) on 16 vCPUs (Intel Xeon), summing to 70 s.", "Together these used 32 vCPU-minutes."]}}